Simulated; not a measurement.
{"material": "amorphous Si₀.₇Be₀.₃O₁.₇ on monolayer MoS₂", "family": "amorphous insulators on monolayer channels", "design": {"channel": "MoS2", "host": "Si", "guest": "Be", "share": 0.3, "nitrogen": 0}, "what": "one periodic stack of amorphous Si₀.₇Be₀.₃O₁.₇ and monolayer MoS₂, with two interfaces", "formula": "Be15Mo12H8O89S24Si35", "method": "A stack is periodic, with one perfect trigonal prismatic sheet of 12 formula units between the two faces of a film of the insulator. The film was melted and quenched alone by the learned potential PET-MAD, with every mass set to 25 u, and four hydrogens on each face, which extra anions balance (two H₂O in an oxide). Restraints kept it within 21 Å, the anions apart, and each hydrogen on an anion near its face. That potential, with D3's dispersion, laid the sheet on the film and set the stack's height. Then r²SCAN+rVV10 relaxed its atoms for up to about eight steps at Γ, and r²SCAN at one other k-point lined up the sheet and the film's middle by the potentials at their atoms. The insulator's edges are medians over 6 cells of the glass alone, which PET-MAD quenched and r²SCAN relaxed. They are from PBE0 with 1/ε∞ of exact exchange, in one snapshot of PET-MAD's zero-point and 300 K vibrations. The sheet is cut from the 2H crystal, as r²SCAN+rVV10 relaxes that. Its edges are the free sheet's in HSE06, each moved as spin–orbit coupling moves r²SCAN's. The code is our DFT code, but for the crystal, the spin–orbit shifts and the glass's ε∞, which are VASP's.", "check_against_measurements": {"summary": "This method failed its check, against 20 barriers for holes by photoemission on MoS₂ and WS₂ of one or more layers. A change of insulator was 1.31 eV off (root mean square), where 0.5 was allowed and predicting no change gives 1.28. The values were 1.0 eV off, and the worst, one each of TiO₂ and ZnO, 2.5 eV. Three changes of channel on silica were 0.95 eV off, against 0.57. Six conduction edges by internal photoemission were from 0.4 eV too low to 1.4 eV too high. These figures are from before hydrogen was tethered to the anions in the melt. The channel's gap, which the barrier for electrons subtracts, is unchecked, as are the density, the permittivity and the bonds.", "properties": {}}, "caveats": ["The barriers rest on the dipoles of the film's faces, which the potential and the assumed amount of hydrogen set, and the standard errors leave that out. The potential feels no long-range field, and nothing keeps a film unpolarised. So a stack's barriers are for the film's middle, between faces whose own can differ by 2 eV. An insulator that is grown on a sheet may meet it quite differently, and its screening of the sheet's gap isn't included.", "A stack has a gap if r²SCAN gives it over 0.3 eV at its one k-point. The others are averaged in, and the mean is unsound if they are the majority.", "By our own rule, a cell is partly crystallised if its cations' strongest Bragg peak is over half a perfect crystal's. Glassy ones have 0.15 to 0.4 of it, and some lie between.", "The hybrid's gaps of these glasses can miss those of real films by about 2 eV either way. Silica's is 9.9 eV against a measured 8.9 (Afanas'ev and Stesmans, 2000).", "The quick quench leaves defects in some films, such as molecules of water, or silicon with under four anions."], "against_photoemission": "This very pair wasn't compared. In the check's SiO₂ on monolayer MoS₂, the insulator's conduction edge over the channel's valence edge is 1.41 eV above one group's measured value. In the check's SiO₂ on multilayer MoS₂, the insulator's conduction edge over the channel's valence edge is 0.97 eV above one group's measured value. This design may miss by another amount.", "this_stack": {"electron_barrier_ev": 2.482, "hole_barrier_ev": 4.477, "r2scan_gap_at_one_k_point_ev": 2.107}, "mean_of_all_stacks": {"electron_barrier_ev": 3.12, "hole_barrier_ev": 3.838, "percent_with_a_gap": 87.5}, "partly_crystallised": false, "strongest_bragg_peak_of_the_cations": 0.173, "closest_pair_across_without_hydrogen": {"atoms": "S–Be", "angstrom": 2.23}, "hydrogens_on_no_anion": 0, "oxygens_with_two_or_more_hydrogens": 1, "silicons_with_under_four_anions": 0, "quench_ps": 13.8, "structure_from_learned_potential": {"lattice_angstrom": [[11.0, 0.0, 0.0], [-5.5, 9.526, 0.0], [0.0, 0.0, 28.021]], "sites_fractional": [["Mo", 0.1812, 0.6714, 0.0506], ["S", 0.8475, 0.3384, 0.9952], ["S", 0.8469, 0.3382, 0.1055], ["Mo", 0.3473, 0.0045, 0.0504], ["S", 0.0144, 0.6715, 0.9951], ["S", 0.0147, 0.6723, 0.106], ["Mo", 0.1789, 0.1685, 0.0511], ["S", 0.8484, 0.8385, 0.9951], ["S", 0.8488, 0.8395, 0.1059], ["Mo", 0.3484, 0.5068, 0.0509], ["S", 0.0148, 0.1713, 0.9949], ["S", 0.013, 0.1705, 0.106], ["Mo", 0.5147, 0.8382, 0.0505], ["S", 0.1817, 0.5047, 0.9952], ["S", 0.181, 0.505, 0.1061], ["Mo", 0.5171, 0.3387, 0.0507], ["S", 0.1811, 0.0046, 0.995], ["S", 0.1807, 0.0028, 0.1061], ["Mo", 0.682, 0.6721, 0.0506], ["S", 0.3473, 0.3373, 0.9964], ["S", 0.3492, 0.3383, 0.1054], ["Mo", 0.8482, 0.005, 0.0502], ["S", 0.5147, 0.6717, 0.9952], ["S", 0.5159, 0.6727, 0.1058], ["Mo", 0.6801, 0.1707, 0.0504], ["S", 0.3478, 0.8383, 0.995], ["S", 0.3478, 0.8385, 0.106], ["Mo", 0.8475, 0.5057, 0.0506], ["S", 0.514, 0.1716, 0.9951], ["S", 0.5139, 0.1707, 0.106], ["Mo", 0.0149, 0.8384, 0.0504], ["S", 0.6819, 0.5062, 0.9955], ["S", 0.6819, 0.506, 0.1065], ["Mo", 0.0146, 0.3375, 0.0505], ["S", 0.6813, 0.0048, 0.995], ["S", 0.6816, 0.005, 0.1057], ["O", 0.7703, 0.9488, 0.5108], ["O", 0.6976, 0.3846, 0.4989], ["Be", 0.1456, 0.4467, 0.6119], ["Be", 0.8551, 0.3736, 0.6348], ["O", 0.2737, 0.5421, 0.7107], ["Si", 0.1924, 0.626, 0.309], ["O", 0.683, 0.6103, 0.3863], ["O", 0.7709, 0.4467, 0.6497], ["O", 0.163, 0.4947, 0.5533], ["O", 0.3217, 0.577, 0.6171], ["Si", 0.2928, 0.9441, 0.5183], ["Be", 0.1768, 0.0121, 0.6756], ["Si", 0.6754, 0.7067, 0.8185], ["O", 0.4549, 0.3874, 0.5254], ["Be", 0.3485, 0.3111, 0.1849], ["Si", 0.6021, 0.1803, 0.7306], ["O", 0.5807, 0.6579, 0.7695], ["O", 0.8558, 0.8511, 0.5742], ["O", 0.2541, 0.0514, 0.807], ["O", 0.2626, 0.1307, 0.716], ["O", 0.6163, 0.4814, 0.2996], ["Si", 0.5321, 0.5135, 0.2563], ["O", 0.4386, 0.1548, 0.3407], ["O", 0.3444, 0.7714, 0.3022], ["O", 0.6863, 0.1493, 0.3491], ["Be", 0.7473, 0.6739, 0.4375], ["O", 0.8246, 0.702, 0.6453], ["Si", 0.7534, 0.2753, 0.5092], ["O", 0.3904, 0.832, 0.3946], ["O", 0.0818, 0.7673, 0.4061], ["O", 0.4731, 0.4036, 0.2128], ["O", 0.3708, 0.1141, 0.5196], ["Si", 0.4159, 0.1371, 0.8228], ["Si", 0.9927, 0.0025, 0.3245], ["Si", 0.8351, 0.9816, 0.5638], ["O", 0.2305, 0.7578, 0.7445], ["O", 0.7907, 0.0438, 0.7761], ["O", 0.948, 0.2898, 0.3802], ["Si", 0.0372, 0.3455, 0.2564], ["O", 0.1255, 0.5125, 0.2677], ["O", 0.229, 0.8944, 0.6648], ["O", 0.0839, 0.8933, 0.7329], ["O", 0.0653, 0.3651, 0.4675], ["Si", 0.4024, 0.2434, 0.5561], ["O", 0.7615, 0.8213, 0.4265], ["Si", 0.7676, 0.954, 0.4544], ["O", 0.1368, 0.2827, 0.2703], ["O", 0.5138, 0.1027, 0.4209], ["O", 0.9117, 0.0928, 0.4385], ["O", 0.2704, 0.8764, 0.5697], ["O", 0.447, 0.0629, 0.8679], ["O", 0.4235, 0.4226, 0.3658], ["O", 0.5359, 0.2358, 0.6902], ["O", 0.6472, 0.6631, 0.2314], ["Si", 0.3926, 0.6113, 0.6702], ["Be", 0.4124, 0.2579, 0.7138], ["O", 0.6189, 0.0453, 0.7094], ["Be", 0.323, 0.914, 0.6193], ["O", 0.2167, 0.9216, 0.3288], ["Si", 0.5797, 0.4308, 0.8694], ["Si", 0.1591, 0.158, 0.2473], ["O", 0.4673, 0.2952, 0.8388], ["O", 0.9836, 0.1221, 0.5694], ["Be", 0.0168, 0.2956, 0.6643], ["Si", 0.5832, 0.4612, 0.3568], ["O", 0.7189, 0.9915, 0.597], ["Be", 0.8874, 0.9859, 0.79], ["O", 0.4931, 0.9817, 0.6238], ["O", 0.7199, 0.2262, 0.6256], ["Si", 0.8309, 0.5899, 0.681], ["O", 0.5622, 0.7603, 0.3523], ["O", 0.3769, 0.658, 0.1985], ["Si", 0.135, 0.7893, 0.7106], ["O", 0.6406, 0.3607, 0.3798], ["Si", 0.7807, 0.6923, 0.5913], ["Be", 0.3231, 0.5892, 0.5617], ["O", 0.2509, 0.2115, 0.5734], ["Si", 0.6419, 0.0843, 0.595], ["O", 0.676, 0.3805, 0.8985], ["O", 0.5107, 0.2665, 0.5976], ["O", 0.7922, 0.2382, 0.4577], ["Si", 0.57, 0.5485, 0.729], ["O", 0.5031, 0.1364, 0.7761], ["O", 0.6479, 0.1366, 0.5394], ["Si", 0.4785, 0.9464, 0.4361], ["O", 0.1477, 0.1033, 0.3499], ["O", 0.4562, 0.3901, 0.7392], ["Si", 0.0543, 0.7277, 0.4614], ["O", 0.8951, 0.2682, 0.2885], ["O", 0.2746, 0.5751, 0.3515], ["Si", 0.9358, 0.2501, 0.4361], ["O", 0.2012, 0.1911, 0.1927], ["O", 0.0168, 0.0152, 0.2664], ["O", 0.9983, 0.319, 0.2006], ["Si", 0.074, 0.7946, 0.3499], ["O", 0.1396, 0.3036, 0.6335], ["Si", 0.797, 0.1341, 0.7323], ["O", 0.8246, 0.8405, 0.8123], ["O", 0.0762, 0.6035, 0.4832], ["Be", 0.306, 0.6877, 0.726], ["Si", 0.7697, 0.5504, 0.5056], ["O", 0.4362, 0.7751, 0.6857], ["Be", 0.6169, 0.2979, 0.6386], ["O", 0.6561, 0.6011, 0.4891], ["Si", 0.526, 0.5537, 0.5302], ["O", 0.0678, 0.6562, 0.3256], ["O", 0.5274, 0.5922, 0.6775], ["O", 0.2891, 0.152, 0.2725], ["O", 0.3873, 0.9017, 0.4841], ["O", 0.0925, 0.0376, 0.6397], ["Be", 0.6676, 0.7435, 0.3805], ["O", 0.1368, 0.8691, 0.4919], ["O", 0.0423, 0.0803, 0.7773], ["O", 0.8775, 0.6513, 0.4627], ["O", 0.6139, 0.6109, 0.5799], ["O", 0.9031, 0.3733, 0.5356], ["Be", 0.3586, 0.4845, 0.3328], ["O", 0.6777, 0.566, 0.8368], ["Si", 0.2785, 0.0892, 0.3251], ["Si", 0.0569, 0.4625, 0.5098], ["O", 0.4063, 0.5248, 0.2821], ["Si", 0.5754, 0.1931, 0.3725], ["O", 0.8381, 0.6088, 0.5568], ["O", 0.4952, 0.4771, 0.9063], ["O", 0.952, 0.8396, 0.34], ["O", 0.7268, 0.5664, 0.7242], ["O", 0.8741, 0.0474, 0.3372], ["O", 0.6251, 0.9488, 0.4396], ["Si", 0.8469, 0.184, 0.3383], ["O", 0.993, 0.6478, 0.6947], ["Be", 0.5211, 0.9284, 0.674], ["O", 0.768, 0.2672, 0.7432], ["Si", 0.1162, 0.1628, 0.6062], ["O", 0.9094, 0.1733, 0.6918], ["O", 0.58, 0.7317, 0.8594], ["O", 0.0066, 0.4168, 0.6387], ["Si", 0.1577, 0.0455, 0.7623], ["Si", 0.413, 0.7481, 0.3514], ["O", 0.4299, 0.6206, 0.5233], ["H", 0.478, 0.7075, 0.2006], ["H", 0.9285, 0.3367, 0.1869], ["H", 0.3505, 0.6069, 0.2284], ["H", 0.7136, 0.7338, 0.2525], ["H", 0.6169, 0.8292, 0.8668], ["H", 0.5058, 0.568, 0.8983], ["H", 0.6423, 0.2812, 0.8973], ["H", 0.4048, 0.9626, 0.867]]}, "structure_after_r2scan": {"lattice_angstrom": [[11.0, 0.0, 0.0], [-5.5, 9.526, 0.0], [0.0, 0.0, 28.021]], "sites_fractional": [["Mo", 0.19, 0.6695, 0.0495], ["S", 0.8567, 0.3367, 0.9938], ["S", 0.8565, 0.3363, 0.1047], ["Mo", 0.3565, 0.0032, 0.0493], ["S", 0.0233, 0.6695, 0.9937], ["S", 0.0238, 0.67, 0.1053], ["Mo", 0.1882, 0.1677, 0.0502], ["S", 0.8564, 0.8358, 0.9936], ["S", 0.8569, 0.8368, 0.1052], ["Mo", 0.3566, 0.5042, 0.0502], ["S", 0.0239, 0.1692, 0.9936], ["S", 0.0213, 0.1684, 0.105], ["Mo", 0.5231, 0.8366, 0.0496], ["S", 0.191, 0.5032, 0.9938], ["S", 0.1888, 0.5027, 0.1053], ["Mo", 0.5254, 0.3372, 0.05], ["S", 0.1896, 0.0032, 0.9938], ["S", 0.1894, 0.001, 0.1053], ["Mo", 0.69, 0.6696, 0.0497], ["S", 0.3557, 0.3353, 0.9953], ["S", 0.3575, 0.3362, 0.1053], ["Mo", 0.8563, 0.0029, 0.0492], ["S", 0.5227, 0.6696, 0.9941], ["S", 0.5246, 0.671, 0.1052], ["Mo", 0.6895, 0.1693, 0.0493], ["S", 0.3565, 0.8364, 0.9936], ["S", 0.3563, 0.8367, 0.1053], ["Mo", 0.8568, 0.5038, 0.0497], ["S", 0.5235, 0.1708, 0.9937], ["S", 0.5235, 0.1689, 0.1054], ["Mo", 0.0233, 0.836, 0.0494], ["S", 0.6907, 0.5039, 0.9944], ["S", 0.6914, 0.5043, 0.1058], ["Mo", 0.0238, 0.3361, 0.0493], ["S", 0.6894, 0.0028, 0.9935], ["S", 0.6901, 0.0031, 0.1051], ["O", 0.769, 0.9575, 0.5115], ["O", 0.693, 0.3838, 0.4997], ["Be", 0.1435, 0.448, 0.6113], ["Be", 0.854, 0.3755, 0.6353], ["O", 0.2686, 0.5422, 0.7103], ["Si", 0.1894, 0.6261, 0.309], ["O", 0.6789, 0.6102, 0.3875], ["O", 0.77, 0.449, 0.6501], ["O", 0.1614, 0.4954, 0.5526], ["O", 0.3185, 0.5782, 0.617], ["Si", 0.2889, 0.9446, 0.5184], ["Be", 0.1687, 0.0106, 0.6782], ["Si", 0.6733, 0.7073, 0.8174], ["O", 0.4401, 0.3845, 0.5267], ["Be", 0.348, 0.312, 0.1843], ["Si", 0.5986, 0.1811, 0.7305], ["O", 0.5768, 0.6623, 0.7685], ["O", 0.8473, 0.848, 0.5729], ["O", 0.2518, 0.0533, 0.8083], ["O", 0.2609, 0.1327, 0.717], ["O", 0.6141, 0.4825, 0.3006], ["Si", 0.5306, 0.5145, 0.2567], ["O", 0.4373, 0.1573, 0.3408], ["O", 0.3413, 0.7713, 0.3024], ["O", 0.6841, 0.1497, 0.3492], ["Be", 0.7421, 0.673, 0.4383], ["O", 0.8243, 0.7043, 0.6454], ["Si", 0.7499, 0.2748, 0.5093], ["O", 0.3857, 0.8316, 0.3947], ["O", 0.0772, 0.767, 0.4065], ["O", 0.4703, 0.4031, 0.2139], ["O", 0.3673, 0.1147, 0.5195], ["Si", 0.415, 0.1339, 0.8236], ["Si", 0.9915, 0.0045, 0.3244], ["Si", 0.8315, 0.9824, 0.5646], ["O", 0.2293, 0.7601, 0.7448], ["O", 0.7884, 0.0454, 0.7761], ["O", 0.9449, 0.2911, 0.3799], ["Si", 0.0356, 0.3454, 0.2558], ["O", 0.121, 0.5116, 0.2683], ["O", 0.2247, 0.8955, 0.665], ["O", 0.0833, 0.8966, 0.7334], ["O", 0.0619, 0.3648, 0.4674], ["Si", 0.3984, 0.2419, 0.5569], ["O", 0.757, 0.8207, 0.4283], ["Si", 0.7637, 0.9555, 0.455], ["O", 0.1362, 0.2841, 0.2707], ["O", 0.5111, 0.1031, 0.4209], ["O", 0.9073, 0.093, 0.4378], ["O", 0.268, 0.8778, 0.57], ["O", 0.4457, 0.0544, 0.8666], ["O", 0.42, 0.4219, 0.3665], ["O", 0.5339, 0.2382, 0.69], ["O", 0.6452, 0.663, 0.2317], ["Si", 0.3887, 0.6117, 0.6702], ["Be", 0.411, 0.2591, 0.715], ["O", 0.6178, 0.0477, 0.7089], ["Be", 0.3194, 0.9154, 0.6198], ["O", 0.2164, 0.9237, 0.3305], ["Si", 0.5889, 0.4324, 0.8677], ["Si", 0.1581, 0.1596, 0.247], ["O", 0.4717, 0.2922, 0.84], ["O", 0.9814, 0.1208, 0.5709], ["Be", 0.0181, 0.3019, 0.6652], ["Si", 0.58, 0.4611, 0.3574], ["O", 0.7152, 0.9915, 0.5981], ["Be", 0.885, 0.9873, 0.7898], ["O", 0.4898, 0.9841, 0.6243], ["O", 0.719, 0.2281, 0.6258], ["Si", 0.8283, 0.5918, 0.6816], ["O", 0.5584, 0.7603, 0.3535], ["O", 0.3634, 0.6496, 0.1991], ["Si", 0.1329, 0.791, 0.7112], ["O", 0.6387, 0.3614, 0.3804], ["Si", 0.7778, 0.6909, 0.5915], ["Be", 0.3212, 0.5925, 0.5619], ["O", 0.2475, 0.1979, 0.5782], ["Si", 0.6392, 0.0856, 0.5955], ["O", 0.6979, 0.3926, 0.8928], ["O", 0.5142, 0.2712, 0.5963], ["O", 0.7889, 0.2392, 0.4576], ["Si", 0.5657, 0.5495, 0.7293], ["O", 0.4955, 0.1329, 0.7747], ["O", 0.6449, 0.1365, 0.5397], ["Si", 0.4741, 0.9464, 0.4359], ["O", 0.1458, 0.1052, 0.35], ["O", 0.4537, 0.3912, 0.7405], ["Si", 0.0499, 0.7276, 0.4617], ["O", 0.8934, 0.2674, 0.2881], ["O", 0.271, 0.5749, 0.3518], ["Si", 0.9322, 0.2505, 0.4356], ["O", 0.2007, 0.1927, 0.1926], ["O", 0.0154, 0.017, 0.2664], ["O", 0.9988, 0.3182, 0.2003], ["Si", 0.0719, 0.796, 0.3502], ["O", 0.1387, 0.3059, 0.6336], ["Si", 0.7954, 0.1375, 0.7328], ["O", 0.8232, 0.8409, 0.8108], ["O", 0.0724, 0.6033, 0.4832], ["Be", 0.3027, 0.6881, 0.7264], ["Si", 0.766, 0.5497, 0.5063], ["O", 0.4343, 0.7761, 0.6856], ["Be", 0.6156, 0.3001, 0.6386], ["O", 0.6502, 0.5974, 0.49], ["Si", 0.5209, 0.5516, 0.5313], ["O", 0.0661, 0.6581, 0.3259], ["O", 0.5218, 0.5897, 0.6773], ["O", 0.2867, 0.1515, 0.2727], ["O", 0.3824, 0.9018, 0.484], ["O", 0.0787, 0.0351, 0.644], ["Be", 0.6637, 0.7437, 0.3816], ["O", 0.1321, 0.8687, 0.4925], ["O", 0.0403, 0.0825, 0.7778], ["O", 0.8731, 0.6514, 0.4635], ["O", 0.6105, 0.6041, 0.5808], ["O", 0.9002, 0.3729, 0.5357], ["Be", 0.3556, 0.484, 0.3332], ["O", 0.6758, 0.5646, 0.8324], ["Si", 0.2768, 0.0908, 0.3254], ["Si", 0.0535, 0.4622, 0.5096], ["O", 0.4058, 0.5269, 0.283], ["Si", 0.5737, 0.1941, 0.3724], ["O", 0.8375, 0.6095, 0.557], ["O", 0.5084, 0.4775, 0.9063], ["O", 0.9507, 0.8415, 0.34], ["O", 0.7227, 0.568, 0.7242], ["O", 0.8718, 0.0478, 0.3374], ["O", 0.6202, 0.9481, 0.4402], ["Si", 0.8447, 0.1843, 0.3378], ["O", 0.9899, 0.6497, 0.696], ["Be", 0.5188, 0.9297, 0.674], ["O", 0.7637, 0.2689, 0.744], ["Si", 0.1111, 0.1599, 0.6089], ["O", 0.9087, 0.1803, 0.6923], ["O", 0.5805, 0.7304, 0.8593], ["O", 0.0065, 0.4209, 0.6385], ["Si", 0.1567, 0.0486, 0.7636], ["Si", 0.4091, 0.7477, 0.3516], ["O", 0.4314, 0.6261, 0.5245], ["H", 0.4639, 0.7031, 0.195], ["H", 0.9322, 0.3366, 0.1843], ["H", 0.3544, 0.6049, 0.2298], ["H", 0.7137, 0.7356, 0.2517], ["H", 0.6255, 0.8237, 0.8723], ["H", 0.5142, 0.5666, 0.899], ["H", 0.6662, 0.2945, 0.8969], ["H", 0.4023, 0.954, 0.8656]]}, "definitions": "The barrier for holes is the channel's valence edge less the insulator's, and that for electrons is the insulator's conduction edge less the channel's. By our own rule, the glass's valence edge passes over one filled level for every 20 anions, which in oxides usually puts it 0.2 to 0.7 eV under the highest, and with nitrogen can put it further. Its conduction edge passes over up to as many empty levels that are spread over fewer than ten atoms.", "run_times": ["r²SCAN and HSE06 on the channel in our DFT code, 2 runs (3 to 12 atoms): 8 to 30 s each on 16 vCPUs (AMD EPYC, Intel Xeon).", "melt, quench and vibrations of the glass with PET-MAD, 6 runs (124 atoms): 3,229 to 3,577 s each on 4 vCPUs (AMD EPYC).", "r²SCAN relaxation of the glass in our DFT code, 6 runs (124 atoms): 152 to 653 s each on 16 vCPUs (AMD EPYC).", "levels of the glass in our DFT code, once with HSE06 and twice with dielectric-dependent PBE0, 6 runs (124 atoms): 196 to 462 s each on 16 vCPUs (AMD EPYC, Intel Xeon).", "melt and quench of the film with PET-MAD, 16 runs (147 atoms): 2,085 to 3,299 s each on 4 vCPUs (AMD EPYC).", "relaxation of the sheet on the film with PET-MAD and D3, 16 runs (183 atoms): 360 to 866 s each on 4 vCPUs (AMD EPYC).", "r²SCAN+rVV10 relaxation of the stack in our DFT code, 16 runs (183 atoms): 58 to 315 s each on 16 vCPUs (AMD EPYC, Intel Xeon)."]}